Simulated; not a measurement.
{"formula": "Bi2Se2S", "space_group": "R3m", "property": "point defect", "of": {"defect": "Se on Bi's site", "site": ["Bi", "3a", 0, 0, 0]}, "method": {"name": "HSE06 supercell at one k-point, with the atoms held where r²SCAN+rVV10 left them after a search in PBEsol, and corrected for its size", "program": "VASP 6.6.1, with our DFT code for the band gap and the permittivities, our DFT code for the step to the valence-band top, and pydefect 0.10.1 for the correction", "known_error": "This sort of defect wasn't checked systematically, but donors' levels deeper than 0.1 eV were 0.3 eV from measured ones on average, and anion vacancies' 0.5 eV. Any check of this hybrid's levels against measurement, here or in the notes, used r²SCAN's step from the supercell's highest filled level to the valence-band top. None was repeated with the hybrid's own step, which is used here. That step is calculated in our DFT code, and is taken to be the same in VASP."}, "notes": ["Charges from +1 to −1 were calculated, in a supercell of 50 atoms whose images lie 10.9 Å apart. There, at one mean-value k-point, away from Γ, VASP relaxed 13 defect structures with PBEsol, and then, with r²SCAN+rVV10, the best at each charge that the defect held. A relaxation stops, often at its first step in the second functional, once it is predicted to gain under 4 meV more in the first or 8 meV in the second, and that gain is counted. One that runs out of steps may have up to 50 meV left. The size correction (after Kumagai and Oba) uses a static permittivity of 13 to 83 by axis. Of two sites it is on the one that is lowest at a charge of +1, by 0.08 eV in PBEsol. Its other charges were started only there, and on another site its levels may differ.", "Only the nearest neighbours are listed, so longer bonds may be left out.", "The remaining notes are on the crystal's structure and ground state.", "The ground state's two gaps alone don't show whether spin–orbit coupling has inverted the bands.", "Without spin–orbit coupling, the gap in r²SCAN+rVV10 of a compound of Pb, Bi or Po can be far wider than the real one, as it is in PbTe and Bi₂Te₃.", "With spin–orbit coupling a gap in r²SCAN+rVV10 is usually too narrow, unless the bands are inverted, so it needn't be nearer the real one than the gap without."], "caution": "Some of these results are doubtful; see the notes after them.", "structure": {"cell": {"a": 4.104, "c": 28.899}, "sites": [["Bi", "3a", 0, 0, 0], ["Bi", "3a", 0, 0, 0.1981], ["Se", "3a", 0, 0, 0.3876], ["Se", "3a", 0, 0, 0.5985], ["S", "3a", 0, 0, 0.8168]], "relaxed_in": "r²SCAN+rVV10", "starting_structure": "a calculated one from the Open Quantum Materials Database"}, "values": {"host_band_gap_eV": 1.11, "stable_charges": [1, -1], "further_charges_may_be_stable": true, "transition_levels": [{"charges": "+1/-1", "above_valence_band_eV": 0.57, "below_conduction_band_eV": 0.54}]}, "ground_state": {"method": "r²SCAN+rVV10", "program": "our DFT code", "energy_above_hull_meV_per_atom": 23, "magnetic_order": "none"}, "notes_on_the_results": {"notes": ["VASP then ran HSE06 on three of the defect's structures and on the perfect cell, with the atoms held. Those are the states that were stable in r²SCAN or might become so, and the hybrid hasn't tested any other charge. The valence-band top is the perfect cell's highest level, moved by HSE06's own step from its k-point to the true top, and the gap of 1.1 eV is HSE06's by our DFT code. These values leave out spin–orbit coupling, which narrows the ground state's gap by 0.65 eV. The step from the perfect cell's highest filled level to the valence-band top is 0.24 eV, by two HSE06 runs in our DFT code on r²SCAN+rVV10's structures: the perfect supercell at its one k-point, and the crystal's own cell on a k-mesh. Having only one k-point shifts that level, usually downwards through the exact exchange, and counting the step from it cancels that error.", "As the Fermi level rises through the gap, the defect's charge goes from +1 to −1. (+1/−1) lies 0.57 eV above the valence-band top and 0.54 eV below the conduction-band bottom. It takes more than one electron at once, but there the charge 0 lies 0.02 eV higher, so near that a negative U isn't shown.", "Counting from the valence-band top, the study from r²SCAN+rVV10's energies, in the same gap, has (+1/−1) at 0.57 eV.", "At a charge of +1, it has 6 Se at 2.51 to 2.98 Å, where Bi had 6 Se at 2.84 to 3.08 Å. At a charge of −1, it has 3 Se at 2.52 to 2.64 Å, where Bi had 6 Se at 2.84 to 3.08 Å (of which 3 Se are now 4.03 to 4.08 Å away), and lies 1.3 Å off the site.", "At a charge of +1, HSE06 leaves a force of 0.8 eV/Å, net of any in the perfect cell, on an atom, so that state might gain up to some tenths of an eV by relaxing.", "The remaining notes are on the crystal's structure and ground state.", "The crystal lies 23 meV per atom above another structure of this formula, one built by analogy with a form of Bi₂Te₂S, in space group R-3m."]}, "run_times": {"this_property": ["Our DFT code, r²SCAN single point, 2 runs (5 atoms): 7 s (100 k-points) and 9 s (338 k-points) on 4 vCPUs (AMD EPYC).", "Our DFT code, r²SCAN single point with band energies, 2 runs (5 atoms, 200 k-points): 10 s (bands at 7 k-points) and 19 s (bands at 104 k-points) on 4 vCPUs (AMD EPYC).", "Our DFT code, HSE06 single point with band energies (5 atoms, 121 k-points, bands at 5 k-points): 90 s on 16 vCPUs (AMD EPYC).", "Our DFT code, r²SCAN single point with band energies (5 atoms, 144 k-points, bands at 4 k-points): 7 s on 4 vCPUs (AMD EPYC).", "Our DFT code, r²SCAN DFPT Γ-point phonons, permittivity and Born charges with their ground state (5 atoms, 200 k-points, 675-point k-mesh for the density and further k-points of its own for the field's response): 69 s on 16 vCPUs (AMD EPYC).", "pydefect, finite-size charge corrections, 14 runs: 2 to 3 s each on 4 vCPUs, summing to 31 s.", "Our DFT code, HSE06 single point of the perfect supercell for the step to the valence-band top (50 atoms, 1 k-point): 14 s on 16 vCPUs (Intel Xeon).", "Our DFT code, HSE06 single point with band edges for the step to the valence-band top (5 atoms, 147 k-points): 9 s on 16 vCPUs (Intel Xeon).", "Its runs, timed or not, include those on the perfect crystal, and the semilocal search for the defect's structures."]}}